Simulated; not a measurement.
{"series": "Core levels of the methylaluminium chlorides, as free molecules", "what_changes": "the number of Cl", "about": "These values are gathered from the members' own records, and the series may have further members that aren't given here. A pair of members is compared in the methods that have both. The methods disagree on it if two put it in opposite orders, each by more than any stated margin, and it's otherwise too close to tell if one is within that margin. Signs are counted likewise. A percentage is null where the mean size is within the margin. Agreement between methods doesn't show that they're right.", "quantities": [{"quantity": "Al 2p3/2 binding energy from the vacuum level, in eV", "methods_and_checks": ["Plane-wave PAW DFT in VASP 6.6.1, as the difference of total energies with and without a core hole, corrected on a surface for the hole's periodic images. Each functional takes the same structure, which r²SCAN+rVV10 in our DFT code relaxed, mostly from a learned potential's proposal. Each element's binding energies are tied to one measured line, so the functionals' agreement on their size shows little, and it's their changes between members that test them. The runs have a frozen core, and on our test molecules r²SCAN's 2p shifts of Al, Si, P and S were on average 6 to 7% larger than all-electron PySCF's, by up to 0.6 eV, and some metals' were off by as large a share or more. A small shift whose initial- and final-state parts nearly cancel can be off by a larger one. A member with unlike atoms of an element gives the sort that its note names. Unless the quantity names an element, that atom can be of another element from one member to the next, as the one that binds comes first. Outside metals each face has its own zero, its vacuum level, so a change of binding energy between faces includes that of their potentials, and spectra wouldn't show it as it stands. Members can differ in their site and coverage, and their own records have the known errors."], "members": [{"member": "AlMe3", "note": "2p3/2 of Al bonded to 3 C; its sort is unchecked against measurements", "r²SCAN": 79.34, "HSE06": 79.3, "RPBE": 79.28, "PBEsol": 79.32}, {"member": "AlMe2Cl", "note": "2p3/2 of Al bonded to 2 C and Cl; its sort is unchecked against measurements", "r²SCAN": 80.45, "HSE06": 80.43, "RPBE": 80.34, "PBEsol": 80.37}, {"member": "AlMeCl2", "note": "2p3/2 of Al bonded to C and 2 Cl; its sort is unchecked against measurements", "r²SCAN": 81.54, "HSE06": 81.54, "RPBE": 81.36, "PBEsol": 81.39}, {"member": "AlCl3", "note": "2p3/2 of Al bonded to 3 Cl; its sort is unchecked against measurements", "r²SCAN": 82.64, "HSE06": 82.64, "RPBE": 82.39, "PBEsol": 82.41}], "agreement": {"margin": 0.1, "all methods": {"on_each_member's_sign": {"agree": 4, "disagree": 0}, "on_each_pair's_order": {"agree": 6, "disagree": 0}}, "HSE06 against r²SCAN": {"on_each_member's_sign": {"agree": 4, "disagree": 0}, "on_each_pair's_order": {"agree": 6, "disagree": 0}, "mean_difference": -0.015, "mean_absolute_difference_as_percent_of_the_mean_size": 0.0, "mean_absolute_difference_in_changes_between_members_as_percent_of_their_mean_size": 1.3}, "RPBE against r²SCAN": {"on_each_member's_sign": {"agree": 4, "disagree": 0}, "on_each_pair's_order": {"agree": 6, "disagree": 0}, "mean_difference": -0.15, "mean_absolute_difference_as_percent_of_the_mean_size": 0.2, "mean_absolute_difference_in_changes_between_members_as_percent_of_their_mean_size": 5.8}, "PBEsol against r²SCAN": {"on_each_member's_sign": {"agree": 4, "disagree": 0}, "on_each_pair's_order": {"agree": 6, "disagree": 0}, "mean_difference": -0.12, "mean_absolute_difference_as_percent_of_the_mean_size": 0.1, "mean_absolute_difference_in_changes_between_members_as_percent_of_their_mean_size": 6.4}}}, {"quantity": "C 1s binding energy from the vacuum level, in eV", "methods_and_checks": ["Plane-wave PAW DFT in VASP 6.6.1, as the difference of total energies with and without a core hole, corrected on a surface for the hole's periodic images. Each functional takes the same structure, which r²SCAN+rVV10 in our DFT code relaxed, mostly from a learned potential's proposal. Each element's binding energies are tied to one measured line, so the functionals' agreement on their size shows little, and it's their changes between members that test them. The runs have a frozen core, and on our test molecules r²SCAN's 2p shifts of Al, Si, P and S were on average 6 to 7% larger than all-electron PySCF's, by up to 0.6 eV, and some metals' were off by as large a share or more. A small shift whose initial- and final-state parts nearly cancel can be off by a larger one. A member with unlike atoms of an element gives the sort that its note names. Unless the quantity names an element, that atom can be of another element from one member to the next, as the one that binds comes first. Outside metals each face has its own zero, its vacuum level, so a change of binding energy between faces includes that of their potentials, and spectra wouldn't show it as it stands. Members can differ in their site and coverage, and their own records have the known errors."], "members": [{"member": "AlMe3", "note": "1s of C bonded to 3 H and Al; its sort is unchecked against measurements", "r²SCAN": 289.45, "HSE06": 289.48, "RPBE": 289.44, "PBEsol": 289.54}, {"member": "AlMe2Cl", "note": "1s of C bonded to 3 H and Al; its sort is unchecked against measurements", "r²SCAN": 289.91, "HSE06": 289.94, "RPBE": 289.88, "PBEsol": 290.0}, {"member": "AlMeCl2", "note": "1s of C bonded to 3 H and Al; its sort is unchecked against measurements", "r²SCAN": 290.37, "HSE06": 290.42, "RPBE": 290.34, "PBEsol": 290.47}], "agreement": {"margin": 0.1, "all methods": {"on_each_member's_sign": {"agree": 3, "disagree": 0}, "on_each_pair's_order": {"agree": 3, "disagree": 0}}, "HSE06 against r²SCAN": {"on_each_member's_sign": {"agree": 3, "disagree": 0}, "on_each_pair's_order": {"agree": 3, "disagree": 0}, "mean_difference": 0.0367, "mean_absolute_difference_as_percent_of_the_mean_size": 0.0, "mean_absolute_difference_in_changes_between_members_as_percent_of_their_mean_size": 2.2}, "RPBE against r²SCAN": {"on_each_member's_sign": {"agree": 3, "disagree": 0}, "on_each_pair's_order": {"agree": 3, "disagree": 0}, "mean_difference": -0.0233, "mean_absolute_difference_as_percent_of_the_mean_size": 0.0, "mean_absolute_difference_in_changes_between_members_as_percent_of_their_mean_size": 2.2}, "PBEsol against r²SCAN": {"on_each_member's_sign": {"agree": 3, "disagree": 0}, "on_each_pair's_order": {"agree": 3, "disagree": 0}, "mean_difference": 0.0933, "mean_absolute_difference_as_percent_of_the_mean_size": 0.0, "mean_absolute_difference_in_changes_between_members_as_percent_of_their_mean_size": 1.1}}}, {"quantity": "Cl 2p3/2 binding energy from the vacuum level, in eV", "methods_and_checks": ["Plane-wave PAW DFT in VASP 6.6.1, as the difference of total energies with and without a core hole, corrected on a surface for the hole's periodic images. Each functional takes the same structure, which r²SCAN+rVV10 in our DFT code relaxed, mostly from a learned potential's proposal. Each element's binding energies are tied to one measured line, so the functionals' agreement on their size shows little, and it's their changes between members that test them. The runs have a frozen core, and on our test molecules r²SCAN's 2p shifts of Al, Si, P and S were on average 6 to 7% larger than all-electron PySCF's, by up to 0.6 eV, and some metals' were off by as large a share or more. A small shift whose initial- and final-state parts nearly cancel can be off by a larger one. A member with unlike atoms of an element gives the sort that its note names. Unless the quantity names an element, that atom can be of another element from one member to the next, as the one that binds comes first. Outside metals each face has its own zero, its vacuum level, so a change of binding energy between faces includes that of their potentials, and spectra wouldn't show it as it stands. Members can differ in their site and coverage, and their own records have the known errors."], "members": [{"member": "AlMe2Cl", "note": "2p3/2 of Cl bonded to Al; its sort is unchecked against measurements", "r²SCAN": 205.35, "HSE06": 205.33, "RPBE": 205.29, "PBEsol": 205.37}, {"member": "AlMeCl2", "note": "2p3/2 of Cl bonded to Al; its sort is unchecked against measurements", "r²SCAN": 205.89, "HSE06": 205.88, "RPBE": 205.81, "PBEsol": 205.9}, {"member": "AlCl3", "note": "2p3/2 of Cl bonded to Al; its sort is unchecked against measurements", "r²SCAN": 206.43, "HSE06": 206.43, "RPBE": 206.34, "PBEsol": 206.44}], "agreement": {"margin": 0.1, "all methods": {"on_each_member's_sign": {"agree": 3, "disagree": 0}, "on_each_pair's_order": {"agree": 3, "disagree": 0}}, "HSE06 against r²SCAN": {"on_each_member's_sign": {"agree": 3, "disagree": 0}, "on_each_pair's_order": {"agree": 3, "disagree": 0}, "mean_difference": -0.01, "mean_absolute_difference_as_percent_of_the_mean_size": 0.0, "mean_absolute_difference_in_changes_between_members_as_percent_of_their_mean_size": 1.9}, "RPBE against r²SCAN": {"on_each_member's_sign": {"agree": 3, "disagree": 0}, "on_each_pair's_order": {"agree": 3, "disagree": 0}, "mean_difference": -0.0767, "mean_absolute_difference_as_percent_of_the_mean_size": 0.0, "mean_absolute_difference_in_changes_between_members_as_percent_of_their_mean_size": 2.8}, "PBEsol against r²SCAN": {"on_each_member's_sign": {"agree": 3, "disagree": 0}, "on_each_pair's_order": {"agree": 3, "disagree": 0}, "mean_difference": 0.0133, "mean_absolute_difference_as_percent_of_the_mean_size": 0.0, "mean_absolute_difference_in_changes_between_members_as_percent_of_their_mean_size": 0.9}}}]}